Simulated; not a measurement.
{"series": "dissociative adsorption, as the crystal changes (reaction: BH₃(g) → BH₂* + H*; face: (001)-2×1; cover of the other sites: none; site: neighbouring atoms of two dimers in one row)", "what_changes": "the crystal", "about": "These values are gathered from the members' own records, and the series may have further members that aren't given here. A pair of members is compared in the methods that have both. The methods disagree on it if two put it in opposite orders, each by more than any stated margin, and it's otherwise too close to tell if one is within that margin. Signs are counted likewise. A percentage is null where the mean size is within the margin. Agreement between methods doesn't show that they're right.", "quantities": [{"quantity": "the adsorption energy, in eV", "methods_and_checks": ["Plane-wave PAW DFT on slabs in the DFT code, with no zero-point terms. A learned potential proposed the structures, r²SCAN+rVV10 converged them, and any other method is a single point on those. This sort of step missed our check against measurements. Against 3 measured activation energies of hydrides' and HCl's sticking on Si(001) and Ge(001), with zero-point terms added and the lowest of our mechanisms for each, r²SCAN+rVV10 was off by 0.33 eV on average (98% of their mean size), and too low in each. On the same structures the error was 0.26 eV (77%) in HSE06-D3(BJ), 0.21 eV (62%) in rev-vdW-DF2, 0.19 eV (57%) in RPBE. An apparent activation energy of sticking is only a rough measure of the saddle's energy from the gas. RPBE has no dispersion term, so can put a state that dispersion binds, as it does a large adsorbed molecule, far too high. The methods' agreement is therefore also counted without it."], "members": [{"member": "Ge, at neighbouring atoms of two dimers in one row (bare Ge and bare Ge)", "note": "In its lowest product a fragment is also bonded to a further atom of the surface, and other members may have missed such a form.", "r²SCAN+rVV10": -1.48, "HSE06-D3(BJ)": -1.44, "rev-vdW-DF2": -1.18, "RPBE": -0.88}, {"member": "Si, at neighbouring atoms of two dimers in one row (bare Si and bare Si)", "note": "Its own record lists a doubt. Its path starts with one bond already parted, for which no saddle was located. In its lowest product a fragment is also bonded to a further atom of the surface, and other members may have missed such a form.", "r²SCAN+rVV10": -2.19, "HSE06-D3(BJ)": -2.14, "rev-vdW-DF2": -1.95, "RPBE": -1.64}], "agreement": {"margin": 0.03, "all methods but RPBE": {"on_each_member's_sign": {"agree": 2, "disagree": 0}, "on_each_pair's_order": {"agree": 1, "disagree": 0}}, "all methods": {"on_each_member's_sign": {"agree": 2, "disagree": 0}, "on_each_pair's_order": {"agree": 1, "disagree": 0}}, "HSE06-D3(BJ) against r²SCAN+rVV10": {"on_each_member's_sign": {"agree": 2, "disagree": 0}, "on_each_pair's_order": {"agree": 1, "disagree": 0}, "mean_difference": 0.045, "mean_absolute_difference_as_percent_of_the_mean_size": 2.5, "mean_absolute_difference_in_changes_between_members_as_percent_of_their_mean_size": 1.4}, "rev-vdW-DF2 against r²SCAN+rVV10": {"on_each_member's_sign": {"agree": 2, "disagree": 0}, "on_each_pair's_order": {"agree": 1, "disagree": 0}, "mean_difference": 0.27, "mean_absolute_difference_as_percent_of_the_mean_size": 14.7, "mean_absolute_difference_in_changes_between_members_as_percent_of_their_mean_size": 8.5}, "RPBE against r²SCAN+rVV10": {"on_each_member's_sign": {"agree": 2, "disagree": 0}, "on_each_pair's_order": {"agree": 1, "disagree": 0}, "mean_difference": 0.575, "mean_absolute_difference_as_percent_of_the_mean_size": 31.3, "mean_absolute_difference_in_changes_between_members_as_percent_of_their_mean_size": 7.0}}}, {"quantity": "the reaction energy, in eV", "methods_and_checks": ["Plane-wave PAW DFT on slabs in the DFT code, with no zero-point terms. A learned potential proposed the structures, r²SCAN+rVV10 converged them, and any other method is a single point on those. This sort of step missed our check against measurements. Against 3 measured activation energies of hydrides' and HCl's sticking on Si(001) and Ge(001), with zero-point terms added and the lowest of our mechanisms for each, r²SCAN+rVV10 was off by 0.33 eV on average (98% of their mean size), and too low in each. On the same structures the error was 0.26 eV (77%) in HSE06-D3(BJ), 0.21 eV (62%) in rev-vdW-DF2, 0.19 eV (57%) in RPBE. An apparent activation energy of sticking is only a rough measure of the saddle's energy from the gas. RPBE has no dispersion term, so can put a state that dispersion binds, as it does a large adsorbed molecule, far too high. The methods' agreement is therefore also counted without it."], "members": [{"member": "Ge, at neighbouring atoms of two dimers in one row (bare Ge and bare Ge)", "note": "In its lowest product a fragment is also bonded to a further atom of the surface, and other members may have missed such a form.", "r²SCAN+rVV10": -1.77, "HSE06-D3(BJ)": -1.64, "rev-vdW-DF2": -1.45, "RPBE": -1.07}, {"member": "Si, at neighbouring atoms of two dimers in one row (bare Si and bare Si)", "note": "Its own record lists a doubt. In its lowest product a fragment is also bonded to a further atom of the surface, and other members may have missed such a form.", "r²SCAN+rVV10": -2.64, "HSE06-D3(BJ)": -2.43, "rev-vdW-DF2": -2.27, "RPBE": -1.91}], "agreement": {"margin": 0.03, "all methods but RPBE": {"on_each_member's_sign": {"agree": 2, "disagree": 0}, "on_each_pair's_order": {"agree": 1, "disagree": 0}}, "all methods": {"on_each_member's_sign": {"agree": 2, "disagree": 0}, "on_each_pair's_order": {"agree": 1, "disagree": 0}}, "HSE06-D3(BJ) against r²SCAN+rVV10": {"on_each_member's_sign": {"agree": 2, "disagree": 0}, "on_each_pair's_order": {"agree": 1, "disagree": 0}, "mean_difference": 0.17, "mean_absolute_difference_as_percent_of_the_mean_size": 7.7, "mean_absolute_difference_in_changes_between_members_as_percent_of_their_mean_size": 9.2}, "rev-vdW-DF2 against r²SCAN+rVV10": {"on_each_member's_sign": {"agree": 2, "disagree": 0}, "on_each_pair's_order": {"agree": 1, "disagree": 0}, "mean_difference": 0.345, "mean_absolute_difference_as_percent_of_the_mean_size": 15.6, "mean_absolute_difference_in_changes_between_members_as_percent_of_their_mean_size": 5.7}, "RPBE against r²SCAN+rVV10": {"on_each_member's_sign": {"agree": 2, "disagree": 0}, "on_each_pair's_order": {"agree": 1, "disagree": 0}, "mean_difference": 0.715, "mean_absolute_difference_as_percent_of_the_mean_size": 32.4, "mean_absolute_difference_in_changes_between_members_as_percent_of_their_mean_size": 3.4}}}]}